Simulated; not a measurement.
{"formula": "NaAgTc2O8", "space_group": "P-3m1", "property": "effective masses", "method": {"name": "r²SCAN without spin–orbit coupling or phonons, as the bare bands' conductivity masses, averaged over each edge's carriers at 300 K", "program": "The DFT code and BoltzTraP2 26.3.1"}, "notes": ["A carrier's mass is the harmonic mean over directions.", "The distance to the next band is the least at one k-point, among the states within 0.1 eV of the edge.", "Values are capped at 50 mₑ. A heavier mass is only rough, and the interpolation's noise can make it far too light.", "The remaining notes are on the crystal's structure and ground state.", "r²SCAN puts Cu's and Ag's filled d levels too high, so such a compound's gap is typically 0.8 to 1.5 eV too narrow, and can close."], "caution": "Some of these results are doubtful; see the notes after them.", "structure": {"cell": {"a": 5.907, "c": 6.639}, "sites": [["Na", "1a", 0, 0, 0], ["Ag", "1b", 0, 0, 0.5], ["Tc", "2d", "1/3", "2/3", 0.1798], ["O", "2d", "1/3", "2/3", 0.9242], ["O", "6i", 0.1731, 0.8269, 0.2608]], "relaxed_in": "r²SCAN", "starting_structure": "a calculated one from the Alexandria database"}, "values": {"electron_mass_mₑ": 5.8, "electron_masses_by_direction_mₑ": {"in the ab plane": 4.9, "along c": 9.4}, "electron_density_of_states_mass_mₑ": 9.4, "effective_density_of_conduction_states_at_300_K_per_cm3": 7.3e+20, "conduction_bottom_at": "L", "distance_to_the_next_conduction_band_eV": 0.0, "hole_mass_mₑ": 9.0, "hole_masses_by_direction_mₑ": {"in the ab plane": 6.0, "along c": "over 50"}, "hole_density_of_states_mass_mₑ": 16, "effective_density_of_valence_states_at_300_K_per_cm3": 1.6e+21, "valence_top_at": "A", "distance_to_the_next_valence_band_eV": 0.0}, "ground_state": {"method": "r²SCAN", "program": "dft", "energy_above_hull_meV_per_atom": 40, "magnetic_order": "none"}, "notes_on_the_results": {"notes": ["Holes, whose edge lies at A: 6.04 mₑ in the ab plane and 440 along c, with a harmonic mean of 9.00. Their density-of-states mass, with all bands and valleys, is 15.7 mₑ. Two bands meet at the edge, to within 5 meV.", "HSE06 puts the valence top at Γ, so the holes' masses may differ from these."], "on_the_method": {"known_error": "We have no test on bands as narrow as its electrons' and holes', whose masses depend strongly on the functional, and whose real carriers often hop as small polarons."}}, "run_times": {"this_property": ["r²SCAN single point with band energies (12 atoms, 4×4×4 k-mesh, bands at 42 k-points): 14 s on 4 vCPUs (Intel Xeon).", "r²SCAN single point with band energies, 3 runs (12 atoms, 4×4×4 k-mesh): from 7 s (bands at 167 k-points) to 21 s (bands at 320 k-points) on 16 vCPUs (Intel Xeon), summing to 42 s.", "BoltzTraP2, band interpolation and Boltzmann transport (12 atoms, 6 bands, 169 irreducible k-points): 4 s on 4 vCPUs (AMD EPYC).", "Together these used 12 vCPU-minutes."]}}